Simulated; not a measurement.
{"formula": "LiAg2SbSe4", "space_group": "I-4", "property": "effective masses", "method": {"name": "r²SCAN+rVV10 without spin–orbit coupling or phonons, as the bare bands' conductivity masses, averaged over each edge's carriers at 300 K", "program": "The DFT code and BoltzTraP2 26.3.1"}, "notes": ["A carrier's mass is the harmonic mean over directions.", "The distance to the next band is the least at one k-point, among the states within 0.1 eV of the edge.", "Spin–orbit coupling on its heavy atoms can change the masses markedly.", "The remaining notes are on the crystal's structure and ground state.", "r²SCAN+rVV10 puts Cu's and Ag's filled d levels too high, so such a compound's gap is typically 0.6 to 1.1 eV too narrow, and can close."], "caution": "Some of these results are doubtful; see the notes after them.", "structure": {"cell": {"a": 6.005, "c": 11.605}, "sites": [["Li", "2a", 0, 0, 0], ["Ag", "2b", 0, 0, 0.5], ["Ag", "2c", 0, 0.5, 0.25], ["Sb", "2d", 0, 0.5, 0.75], ["Se", "8g", 0.2319, 0.2522, 0.8771]], "relaxed_in": "r²SCAN+rVV10", "starting_structure": "a calculated one from the Alexandria database"}, "values": {"electron_mass_mₑ": 0.17, "electron_masses_by_direction_mₑ": {"in the ab plane": 0.17, "along c": 0.15}, "electron_density_of_states_mass_mₑ": 0.15, "effective_density_of_conduction_states_at_300_K_per_cm3": 1.5e+18, "conduction_bottom_at": "Γ", "distance_to_the_next_conduction_band_eV": 1.56, "hole_mass_mₑ": 0.73, "hole_masses_by_direction_mₑ": {"in the ab plane": 0.88, "along c": 0.55}, "hole_density_of_states_mass_mₑ": 0.84, "effective_density_of_valence_states_at_300_K_per_cm3": 1.9e+19, "valence_top_at": "Γ", "distance_to_the_next_valence_band_eV": 0.06}, "ground_state": {"method": "r²SCAN+rVV10", "program": "dft", "energy_above_hull_meV_per_atom": 41, "magnetic_order": "none"}, "notes_on_the_results": {"notes": ["The gap of these bands, 0.59 eV, is well under HSE06's with spin–orbit coupling, 1.11, so a light band's mass is probably too light."], "on_the_method": {"known_error": "These bands' gap is far from HSE06's, which our tests don't cover, and a light band's mass can then be off by a factor of two or more."}}, "run_times": {"this_property": ["r²SCAN+rVV10 single point with band energies (8 atoms, 5×5×5 k-mesh, bands at 39 k-points): 19 s on 4 vCPUs (Intel Xeon).", "r²SCAN+rVV10 single point with band energies, 5 runs (8 atoms, 5×5×5 k-mesh): from 19 s (bands at 259 k-points) to 36 s (bands at 246 k-points) on 16 vCPUs (Intel Xeon), summing to 2.0 min.", "BoltzTraP2, band interpolation and Boltzmann transport (8 atoms, 4 bands, 752 irreducible k-points): 20 s on 4 vCPUs (AMD EPYC).", "Together these used 35 vCPU-minutes."]}}